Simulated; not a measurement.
{"formula": "Li2GeVO5", "space_group": "P4/nmm", "property": "a calculation that gave no result", "of": {"calculation": "magnetocrystalline anisotropy", "settings": {"functional": "r2SCAN", "self-consistent": false}}, "method": {"name": "magnetocrystalline anisotropy, for the crystal as relaxed in r²SCAN+U (U = 1 eV on V)", "program": "dft"}, "notes": ["The remaining notes are on the crystal's structure and ground state.", "r²SCAN+U can choose the wrong magnetic order, or give one to a crystal that really has none.", "A U can give moments to a compound with one d electron that really has none, as it does the metal SrVO₃, and VO₂, whose ions really pair."], "caution": "The crystal's structure or ground state is in some doubt; see the notes after the results.", "structure": {"origin_choice": 2, "cell": {"a": 6.508, "c": 4.511}, "sites": [["Li", "4d", 0, 0, 0], ["Ge", "2b", 0.75, 0.25, 0.5], ["V", "2c", 0.25, 0.25, 0.4046], ["O", "2c", 0.25, 0.25, 0.7672], ["O", "8i", 0.25, 0.5356, 0.2655]], "relaxed_in": "r²SCAN+U (U = 1 eV on V)", "starting_structure": "a calculated one from the Materials Project"}, "ground_state": {"method": "r²SCAN+U", "program": "dft", "energy_above_hull_meV_per_atom": 3, "magnetic_order": "antiferromagnetic", "kind_of_order_is_decided_in_this_method": false}, "notes_on_the_results": {"notes": ["The anisotropy is not settled, since the spins' response to spin–orbit coupling could not be solved in second variation. Self-consistent runs, which don't need that response, weren't made.", "The remaining notes are on the crystal's structure and ground state.", "The magnetic order is undecided, since the lowest states are too close to rank with confidence.", "The gap depends on the order: in r²SCAN+U and on the same k-points, another state, with a net moment of 1.0 μB per formula unit, has a gap that is 0.28 eV narrower."]}, "run_times": {"this_calculation": ["r²SCAN single point with force-theorem magnetic anisotropy, stopped by an error (36 atoms, 45 k-points, spin-polarised): 44 s on 16 vCPUs (AMD EPYC).", "r²SCAN single point (36 atoms, 45 k-points, spin-polarised): 16 s on 16 vCPUs (AMD EPYC).", "pymatgen, Ewald sums of magnetic dipoles: 2 s on 4 vCPUs (AMD EPYC).", "Together these used 16 vCPU-minutes."]}}